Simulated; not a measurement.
{"formula": "Sr2PtP2", "space_group": "C2/m", "property": "orbital make-up of the electronic states", "method": {"name": "r²SCAN, with Löwdin's projections of the states", "program": "our DFT code", "known_error": "In our tests on 61 crystals, our DFT code and VASP agreed within 0.05 eV on a centre and 1 point on a share nine times in ten, but another choice of orbitals often changes a share by 10 to 60% of itself, and typically moves a centre by 0.1 eV, or by 0.3 for an early metal's d and 0.7 for a metal's p."}, "notes": ["Our DFT code projects the states on free atoms' orbitals, made orthogonal by Löwdin's method, and our own script averages over energy, so counts and shares are approximate.", "A shell's centre is the mean energy of the middle 80% of its filled states, over all its element's atoms, and its marks are the means around their 10% and 90% points. Its count includes its share of the bonds, so a formally empty shell has one too.", "Energies are from the Fermi level, and states are counted down to −12 eV, or −17 for P 3p. A shell may have gaps between its marks, so its centre is a mean and needn't be a level. Weight in a distant band can pull a mark far out, and the centre too.", "Densities of states are of both spins, and are converged to about 5%, except beside narrow peaks and in dips. Those at the Fermi level are averaged over about 0.1 eV, so beside a steep edge they take in its tail.", "The rest of the states lies in shells that aren't named, such as most elements' outer s, or in no orbital, as between the atoms. Most metals' empty p shells aren't projected on, so their neighbours' counts and shares take in part of that weight.", "The empty d shell of Sr is projected on for the shares, and not for the counts.", "The d shell of Sr is wide enough to take in part of the neighbours' states, so its weight at the Fermi level can be too high.", "These states are calculated without spin–orbit coupling, which would split Pt 5d."], "structure": {"cell": {"a": 11.399, "b": 4.088, "c": 10.798, "beta": 108.96}, "sites": [["Sr", "4i", 0.0876, 0, 0.4028], ["Sr", "4i", 0.2986, 0, 0.8563], ["Pt", "4i", 0.4305, 0, 0.1748], ["P", "4i", 0.0363, 0, 0.9141], ["P", "4i", 0.3458, 0, 0.3523]], "relaxed_in": "r²SCAN", "starting_structure": "a calculated one from the Alexandria database"}, "values": {"filled_shells": {"Pt 5d": {"electrons_per_atom": 9.1, "centre_eV": -3.66, "lower_mark_eV": -5.5, "upper_mark_eV": -1.5}, "P 3p": {"electrons_per_atom": 4.3, "centre_eV": -2.83, "lower_mark_eV": -5.9, "upper_mark_eV": -0.7}}, "states_at_the_fermi_level_per_eV_per_atom": 0.28, "mean_states_per_eV_per_atom_in_ranges_from_the_fermi_level": {"−1.5 to 0 eV": 0.53, "−0.3 to 0 eV": 0.28, "0 to 0.3 eV": 0.28, "0 to 1.5 eV": 0.28}, "shares_at_the_fermi_level_percent": {"P 3p": 43, "Pt 5d": 25, "Sr 4d": 25, "the rest": 8}, "states_at_the_fermi_level_per_eV_per_atom_of_its_element": {"Sr 4d": 0.17, "Pt 5d": 0.35, "P 3p": 0.3}}, "ground_state": {"method": "r²SCAN", "program": "our DFT code", "energy_above_hull_meV_per_atom": 48, "magnetic_order": "none"}, "notes_on_the_results": {"notes": ["Within 1.5 eV of the Fermi level the density of states, per eV and atom and averaged over about 0.1 eV, is highest (0.90) at −0.85 eV. It stays above half of that from −2.38 to −0.58 eV, which reaches beyond those 1.5 eV. Within 1.5 eV of the Fermi level it is lowest (0.080) at +0.75 eV."]}, "run_times": {"this_property": ["Our DFT code, r²SCAN single point with density of states, 2 runs (10 atoms, 10×10×10 k-mesh, 18×18×18 k-mesh for the density of states): 2.5 to 3.1 min each on 16 vCPUs (AMD EPYC).", "Of these, the runs added for the analysis of the shells (methods run: r²SCAN) used 41 vCPU-minutes.", "Of these, the runs added for the analysis of the Fermi level (methods run: r²SCAN) used 50 vCPU-minutes.", "A calculation may also rest on runs that weren't added for it."]}}